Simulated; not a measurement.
{"formula": "C12H12CuN4O4", "space_group": "C2/c", "property": "Bader charges", "method": {"name": "r²SCAN+rVV10, with Bader's analysis of the density", "program": "our DFT code", "known_error": "In our tests on over 100 crystals, our DFT code's and VASP's mean charges of an element differed by 0.01 e in the median, and by about 0.3 e at most, in perchlorates, where our DFT code's match a calculation with all the electrons."}, "notes": ["Sites are numbered by element in the order of the structure's list, and are given only where an element's atoms differ by 0.05 e or more.", "A Bader charge is not an oxidation state: in a salt it's usually smaller, and in an alloy it also counts how the atoms share the space.", "Our own script averages the atoms' charges, and gives any maximum of the density on a bond between two like atoms of a non-metal or metalloid to those atoms.", "The remaining notes are on the crystal's structure and ground state.", "r²SCAN binds monovalent Cu in oxides too weakly against divalent Cu and the metal, by about 0.1 eV for each Cu atom in our test against measurement. So it makes Cu₂O unstable against CuO and Cu, though the real one is stable.", "Without a U, the gap in r²SCAN+rVV10 of a compound with moments on an open d shell can be several times too narrow.", "r²SCAN+rVV10 can choose the wrong magnetic order, or give one to a crystal that really has none."], "caution": "The crystal's structure or ground state is in some doubt; see the notes after the results.", "structure": {"cell": {"a": 13.55, "b": 10.87, "c": 8.394, "beta": 93.74}, "sites": [["Cu", "4e", 0, 0.1727, 0.25], ["C", "8f", 0.0492, 0.3481, 0.0086], ["C", "8f", 0.0473, 0.0245, 0.5479], ["C", "8f", 0.1048, 0.4209, 0.9146], ["C", "8f", 0.1829, 0.311, 0.1901], ["C", "8f", 0.2041, 0.441, 0.9635], ["C", "8f", 0.2432, 0.3871, 0.1012], ["O", "8f", 0.0807, 0.0377, 0.1661], ["O", "8f", 0.0848, 0.1221, 0.502], ["N", "8f", 0.0862, 0.2939, 0.1442], ["N", "8f", 0.2208, 0.2553, 0.3234], ["H", "8f", 0.0282, 0.3303, 0.5225], ["H", "8f", 0.072, 0.4625, 0.8066], ["H", "8f", 0.1821, 0.1907, 0.3798], ["H", "8f", 0.1803, 0.0996, 0.8564], ["H", "8f", 0.2074, 0.2306, 0.6424], ["H", "8f", 0.251, 0.4963, 0.8925]], "relaxed_in": "r²SCAN+rVV10", "starting_structure": "a measured one from the Crystallography Open Database"}, "values": {"mean_charges_e": {"Cu": 1.19, "C": 0.54, "O": -1.24, "N": -1.32, "H": 0.21}, "charges_of_unlike_sites_e": {"C1": 0.49, "C2": 1.74, "C3": -0.02, "C4": 1.08, "C5": -0.03, "C6": -0.02, "O1": -1.22, "O2": -1.27, "H1": 0.09, "H2": 0.05, "H3": 0.49, "H4": 0.08, "H5": 0.46, "H6": 0.1}, "mean_basin_volumes_Å3": {"Cu": 9.6, "C": 9.4, "O": 14.9, "N": 14.6, "H": 5.2}}, "ground_state": {"method": "r²SCAN+rVV10", "program": "our DFT code", "energy_above_hull_meV_per_atom": 189, "magnetic_order": "ferromagnetic", "kind_of_order_is_decided_in_this_method": false}, "notes_on_the_results": {"notes": ["The basins leave out 2% of the cell, where the density is under 0.001 electrons per bohr³.", "The remaining notes are on the crystal's structure and ground state.", "Its volume ends 6% smaller than in the measured structure from which it began. The calculation leaves out thermal and zero-point expansion.", "The magnetic order is undecided, since the lowest states are too close to rank with confidence."]}, "run_times": {"this_property": ["Our DFT code, r²SCAN+rVV10 single point with Bader charges (66 atoms, 72 k-points, spin-polarised): 99 s on 16 vCPUs (AMD EPYC)."]}}